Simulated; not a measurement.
{"formula": "Ba2HfTiN4", "space_group": "P4mm", "property": "elastic stiffness", "method": {"name": "r²SCAN, from the stresses under strains of about 1% with the atoms relaxed, at 0 K", "program": "dft", "known_error": "In our tests of r²SCAN on semiconductors and insulators without moments, the bulk modulus was typically 6% from the measured one (167 crystals), and the shear modulus 4%, mostly too high (57)."}, "notes": ["The constants are the independent ones, in Voigt's notation, with x along a and y in the plane of a and b.", "The first three moduli are a polycrystal's, as Hill's means of Reuss's and Voigt's bounds, and they give the sound speeds and the Debye temperature. The hydrostatic bulk modulus is a single crystal's, in the limit of zero pressure. The minimum conductivity is Cahill's estimate of what vibrations alone would carry in the same solid fully disordered, at high temperature, and isn't the crystal's.", "An elastically stable crystal can still have unstable vibrations.", "The values leave out spin–orbit coupling.", "The remaining notes are on the crystal's structure and ground state.", "The gap in r²SCAN is typically 20 to 30% too narrow, by our tests."], "values": {"bulk_modulus_GPa": 111, "shear_modulus_GPa": 46.5, "young_modulus_GPa": 122, "poisson_ratio": 0.32, "elastically_stable": true, "elastic_constants_GPa": {"C11": 180, "C12": 127, "C13": 72.5, "C33": 132, "C44": 36.5, "C66": 118}, "density_g_per_cm3": 6.83, "hydrostatic_bulk_modulus_GPa": 107, "bulk_modulus_bounds_GPa": [107, 115], "shear_modulus_bounds_GPa": [40.2, 52.8], "universal_anisotropy_index": 1.7, "bulk_over_shear_modulus": 2.39, "young_moduli_along_x_y_z_GPa": [85.2, 85.2, 97.8], "linear_compressibilities_along_x_y_z_per_TPa": [1.99, 1.99, 5.39], "longitudinal_sound_speed_km_per_s": 5.03, "transverse_sound_speed_km_per_s": 2.61, "mean_sound_speed_km_per_s": 2.92, "debye_temperature_K": 339, "minimum_lattice_thermal_conductivity_W_per_m_K": 0.87}, "structure": {"cell": {"a": 4.055, "c": 8.242}, "sites": [["Ba", "1a", 0, 0, 0], ["Ba", "1b", 0.5, 0.5, 0.3194], ["Hf", "1a", 0, 0, 0.5911], ["Ti", "1b", 0.5, 0.5, 0.7571], ["N", "1a", 0, 0, 0.3499], ["N", "1b", 0.5, 0.5, 0.976], ["N", "2c", 0.5, 0, 0.6834]], "relaxed_in": "r²SCAN", "starting_structure": "a calculated one from the Open Quantum Materials Database"}, "ground_state": {"method": "r²SCAN", "program": "dft", "energy_above_hull_meV_per_atom": 6, "magnetic_order": "none"}, "run_times": {"this_property": ["r²SCAN relaxation in a fixed cell for the elastic constants, 5 runs (8 atoms, 128 k-points): from 23 s (3 steps) to 44 s (5 steps) on 4 vCPUs (AMD EPYC), summing to 3.1 min."]}}